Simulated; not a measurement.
{"property": "core-level binding energies and their shifts (XPS)", "surface": "bare Rh(111)", "species": "What this step leaves on the surface.", "step": "Ligand's decomposition on a metal, on bare Rh(111): first OMe is adsorbed alone; and in this step it breaks at its C–H bond", "equation": "OMe* → H₂C=O* + H*", "notation": "A star marks what is bound to the surface.", "molecules": ["MeOH, methanol"], "structure_from": "r²SCAN+rVV10 in our DFT code relaxed it, after a search with a learned potential. In that functional the step's energy is -0.15 eV, where a negative one is downhill. That doesn't show that the step occurs, and the product may have lower forms.", "series": ["Core levels after a step on several surfaces: first OMe is adsorbed alone; and in this step it breaks at its C–H bond, changing the surface", "Core levels after a step on bare Rh(111): first L is adsorbed alone; and in this step it breaks at its C–H bond, changing the ligand L"], "slab": "The slab was cut from the bulk crystal, with 4 atomic layers. The lowest 2 are held at the bulk's places. Here its cell has 64 Rh, C, O and 3 H in all, on 0.99 nm², which makes 1.01 of the added species per nm².", "definition": "A binding energy is the energy that takes one electron out of that atom's core shell, with the other electrons relaxed and the nuclei held, as in the main line of an X-ray photoelectron spectrum (XPS). It counts from the Fermi level. For a shift from a gas, the clean face's work function is added. A shift is this line less the other, so that a positive one is a higher binding energy. Its initial-state part is the change in the depth of the shell's Kohn–Sham level without a hole, and its final-state part is the rest, which is negative where the hole is better screened. Satellites, multiplets and vibrations are left out.", "method": "Plane-wave PAW DFT in VASP 6.6.1, in r²SCAN, RPBE and PBEsol, all on that one structure, with a cutoff of 450 eV, real-space projectors, Gaussian smearing of 0.15 eV, a Γ-centred 3×3 mesh, and the Coulomb kernel cut off across the vacuum. The PAW files are Rh, C, O and H. Each energy is the difference of two self-consistent total energies, with and without the hole (ΔSCF). The hole is spherical and has no spin, and the rest of the core is frozen. The runs have no spin. The electron goes to the Fermi level. Our own classical correction, for a charge and its mirror image with the calculated dipole, takes out the repulsion of the hole's periodic images. Charges are Bader's, from critic2, and count the hole's own. They're only a rough guide to a shift, since a hole makes its atom's basin swell, and the border between two atoms of one element moves easily. So a species' gain of Bader electrons overstates what the hole draws from the slab, most of all where its atom is bonded to the surface. A bond here is a distance within about 0.4 Å of the sum of two covalent radii.", "scale": "The calculation gives only differences, so each functional is made to match one measured line of each element, which no shift depends on: O 1s at 539.9 eV in H2O gas (as given by Ozaki et al., 2016); C 1s at 290.84 eV in CH4 gas (as given by Wang and Chong, 2025); Rh 3d5/2 at 307.2 eV from the Fermi level in rhodium (as given by the X-Ray Data Booklet).", "known_errors": "Our lab check was on faces of metals, clean and with atoms or small molecules. r²SCAN missed 19 measured shifts of the substrate's own top atoms by 0.07 eV on average, or 20% of their mean size (RPBE by 0.06 eV and PBEsol by 0.06 eV), and by 0.1 at most, and had the right sign in 15 of the 15 of 0.2 eV or more. It missed 34 binding energies by 0.20 eV on average, or 0.05% (RPBE by 0.26 eV and PBEsol by 0.27 eV), and by 0.7 at most. In a change of those from one species or surface to another it missed by 0.29 eV, or 23% of the changes' mean size. That met our own marks. On the molecules by which we chose the PAW files, r²SCAN's shifts differed on average from those of all-electron PySCF, whose whole core relaxes, by 0.03 eV for O (2%; 8 molecules; 0.05 eV in the final-state part alone) and 0.05 eV for C (1%; 10 molecules; 0.03 eV in the final-state part alone). No all-electron calculation has tested the frozen core of Rh. In tests on Al, Cu or Ru, a line moved by 0.02 eV on average and 0.07 at most with the holes twice as far apart, at the same coverage (6 holes, in PBEsol); by 0.01 eV on average and 0.02 at most with a finer k-mesh (6 holes, in PBEsol); by 0.04 eV on average and 0.14 at most with a cutoff of 600 eV and exact projectors (6 holes, in r²SCAN). At the top of a tall species the holes' distance moved one by 0.11 eV. No thicker slab of a metal was tested. No shift of a surface species from a free molecule was checked against measurements, and such a one also has the error of the face's vacuum level. The lines are for this coverage, and include the field of the species in the other cells. In three PBEsol tests outside metals, a quarter of the coverage moved a line by 0.14 to 0.37 eV, or 14 to 27% of the species' change to the vacuum level. A line also depends on its structure: bonds 0.02 Å shorter moved one molecule's Hf 4f by 0.22 eV.", "substrate": {"about": "Its own lines are of a hole in a supercell of 64 atoms of the bulk crystal, at the slab's calculated lattice. The scales' crystals have lattices of their own, so even a pure metal's line can differ a little from the one that sets its scale.", "binding_energy_eV": {"Rh 3d5/2": {"r²SCAN": 307.22, "RPBE": 307.22, "PBEsol": 307.22}}, "clean_face's_work_function_eV": {"r²SCAN": 5.14, "RPBE": 4.97, "PBEsol": 5.29}, "work_function_with_the_species_in_r²SCAN_eV": 4.97}, "lines": [{"line": "O 1s", "atom": "O1", "which_is": "O in CH2O, bonded to C, and to 2 Rh of the surface", "atoms_like_it_with_itself": 1, "bond_lengths_ang": {"C": [1.38], "surface Rh": [2.14, 2.14]}, "height_over_the_clean_face's_outermost_heavy_atom_ang": 1.7, "binding_energy_eV": {"r²SCAN": 530.46, "RPBE": 530.56, "PBEsol": 530.74}, "shifts": [{"from": "free MeOH's O bonded to H and C", "eV": {"r²SCAN": -3.51, "RPBE": -3.56, "PBEsol": -3.15}, "initial-state_part_in_r²SCAN_eV": 1.82, "final-state_part_in_r²SCAN_eV": -5.33}], "in_r²SCAN": {"bader_charge_without_and_with_the_hole_e": [-0.99, -0.7], "species'_gain_of_bader_electrons_with_the_hole": 0.77, "correction_for_the_hole's_images_already_included_eV": 0.0}}, {"line": "C 1s", "atom": "C2", "which_is": "C in CH2O, bonded to 2 H and O, and to Rh of the surface", "atoms_like_it_with_itself": 1, "bond_lengths_ang": {"H": [1.09, 1.09], "O": [1.38], "surface Rh": [2.06]}, "height_over_the_clean_face's_outermost_heavy_atom_ang": 2.0, "binding_energy_eV": {"r²SCAN": 284.43, "RPBE": 284.49, "PBEsol": 284.54}, "shifts": [{"from": "free MeOH's C bonded to 3 H and O", "eV": {"r²SCAN": -2.94, "RPBE": -2.98, "PBEsol": -2.66}, "initial-state_part_in_r²SCAN_eV": 1.25, "final-state_part_in_r²SCAN_eV": -4.19}], "in_r²SCAN": {"bader_charge_without_and_with_the_hole_e": [0.48, -0.5], "species'_gain_of_bader_electrons_with_the_hole": 0.84, "correction_for_the_hole's_images_already_included_eV": -0.01}}, {"line": "Rh 3d5/2", "atom": "Rh3", "which_is": "surface Rh bonded to H and 9 Rh, and to C of the species", "atoms_like_it_with_itself": 1, "bond_lengths_ang": {"H": [1.8], "Rh": "2.71 to 2.78", "species C": [2.06]}, "height_over_the_clean_face's_outermost_heavy_atom_ang": 0.2, "binding_energy_eV": {"r²SCAN": 307.08, "RPBE": 307.06, "PBEsol": 307.02}, "shifts": [{"from": "the substrate's own line", "eV": {"r²SCAN": -0.14, "RPBE": -0.16, "PBEsol": -0.19}, "initial-state_part_in_r²SCAN_eV": -0.45, "final-state_part_in_r²SCAN_eV": 0.31}], "in_r²SCAN": {"bader_charge_without_and_with_the_hole_e": [0.08, -0.04], "correction_for_the_hole's_images_already_included_eV": 0.0}}, {"line": "Rh 3d5/2", "atom": "Rh4", "which_is": "surface Rh bonded to H and 9 Rh", "atoms_like_it_with_itself": 2, "bond_lengths_ang": {"H": [1.86], "Rh": "2.63 to 2.72"}, "height_over_the_clean_face's_outermost_heavy_atom_ang": 0.0, "binding_energy_eV": {"r²SCAN": 306.81, "RPBE": 306.8, "PBEsol": 306.79}, "shifts": [{"from": "the substrate's own line", "eV": {"r²SCAN": -0.41, "RPBE": -0.42, "PBEsol": -0.43}, "initial-state_part_in_r²SCAN_eV": -0.46, "final-state_part_in_r²SCAN_eV": 0.05}], "in_r²SCAN": {"bader_charge_without_and_with_the_hole_e": [-0.01, -0.13], "correction_for_the_hole's_images_already_included_eV": 0.0}}, {"line": "Rh 3d5/2", "atom": "Rh5", "which_is": "surface Rh bonded to 9 Rh, and to O of the species", "atoms_like_it_with_itself": 2, "bond_lengths_ang": {"Rh": "2.64 to 2.74", "species O": [2.14]}, "height_over_the_clean_face's_outermost_heavy_atom_ang": 0.1, "binding_energy_eV": {"r²SCAN": 307.03, "RPBE": 307.01, "PBEsol": 307.01}, "shifts": [{"from": "the substrate's own line", "eV": {"r²SCAN": -0.19, "RPBE": -0.21, "PBEsol": -0.2}, "initial-state_part_in_r²SCAN_eV": -0.27, "final-state_part_in_r²SCAN_eV": 0.08}], "in_r²SCAN": {"bader_charge_without_and_with_the_hole_e": [0.13, 0.01], "correction_for_the_hole's_images_already_included_eV": 0.0}}], "agreement_of_the_functionals": {"shifts_whose_sign_they_agree_on": 5, "shifts_whose_sign_they_disagree_on": 0, "their_mean_span": "0.16 eV, or 11% of the shifts' mean size"}, "clean_face's_top_atoms'_binding_energies_in_r²SCAN_eV": ["Rh bonded to 9 Rh, 0.0 Å deep: 306.79", "Rh bonded to 12 Rh, 2.2 Å deep: 307.41"], "structure": {"about": "In Å, with z along the outward normal. The atoms with lines are numbered, and the rest of the species and the slab's nearest atoms follow.", "cell_ang": [[10.714, 0.0, 0.0], [-5.357, 9.279, 0.0], [0.0, 0.0, 20.0]], "atoms": ["O1 0.00 0.00 0.00", "C2 -1.16 0.67 0.31", "Rh3 -1.89 1.09 -1.58", "Rh4 -3.23 3.44 -1.70", "Rh5 0.82 1.06 -1.67", "H -0.97 1.62 0.82", "H -1.89 0.03 0.82", "H -3.25 1.87 -0.70", "Rh -0.51 -1.23 -1.67", "Rh -4.56 5.71 -1.73", "Rh 2.10 1.85 -3.84", "Rh -1.88 5.72 -1.73", "Rh -4.57 4.18 -3.89", "Rh -1.89 4.18 -3.88", "Rh 3.49 1.09 -1.73", "Rh 2.17 -1.26 -1.74", "Rh -3.23 1.87 -3.88", "Rh 0.78 -0.45 -3.90", "Rh -5.92 3.42 -1.73", "Rh -0.54 3.44 -1.73", "Rh 2.13 3.41 -1.72", "Rh -3.25 -1.25 -1.73", "Rh -4.59 1.08 -1.70", "Rh -0.57 1.86 -3.87", "Rh -1.89 -0.44 -3.87"]}, "run_times": ["the ground state of a slab in VASP, in PBEsol and then RPBE and then r²SCAN (69 atoms): 1,550 s on 16 vCPUs (AMD EPYC).", "a core hole of a slab in VASP, in PBEsol and then RPBE and then r²SCAN, 5 runs (69 atoms): 1,442 to 1,998 s each on 16 vCPUs (AMD EPYC, Intel Xeon)."]}